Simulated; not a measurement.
{"formula": "Mn2Zn", "space_group": "I4/mmm", "property": "optical response and colour of a metal", "method": {"name": "r²SCAN", "program": "dft", "known_error": "In our tests on 21 metals, its reflectance near 633 nm missed the measured one by 4 percentage points in the median, but by 19 to 28 in copper, TiN and AuAl₂, and in an earlier test by 38 in VN."}, "notes": ["The spectrum is that of independent particles, without local fields or spin–orbit coupling. The free electrons' damping isn't calculated, but taken as 0.1 eV. The transitions between bands are smeared by 0.1 eV, and their lifetimes, which would smooth peaks and dips, are left out.", "A reflectance is a flat surface's at normal incidence, and the colour is that of its mirror reflection in daylight. They and ε are means over polarisations. The film is free-standing and has that mean ε, and the sunlight is AM1.5G. The sphere is far smaller than the wavelength, and a value for a range is a mean over photon energy.", "These are the figures of the magnetic order that is given, and can change much with that order. The plasma energy and colour can be far off if the moments are false.", "The lowest plasmon is taken as the first energy at which ε₁ rises through zero with an ε₂ under 2, or under 5 if that zero is sharp. The strongest peak of energy loss can lie far higher. Over 8 eV ε₁ often grazes zero, so the plasmon can be many eV wide, and another zero could have counted. Its energy hasn't been tested against measurement.", "The remaining notes are on the crystal's structure and ground state.", "r²SCAN can give a metal moments that are too large, or that the real one lacks, and can choose the wrong order.", "r²SCAN's large moments on Mn made several metals' volumes over 5% too large in our tests."], "structure": {"cell": {"a": 3.108, "c": 8.862}, "sites": [["Mn", "4e", 0, 0, 0.3323], ["Zn", "2a", 0, 0, 0]], "relaxed_in": "r²SCAN", "starting_structure": "a calculated one from the Alexandria database"}, "values": {"unscreened_plasma_energy_of_free_electrons_eV": 4.08, "least_unscreened_plasma_energy_over_polarisations_eV": 2.57, "polarisation_of_plasmon_and_onset": "across c", "lowest_plasmon_eV": 13.98, "interband_onset_eV": null, "reflectance_percent": {"450 nm": 46, "550 nm": 54, "633 nm": 54, "650 nm": 55}, "permittivity_at_633_nm": {"ε1": -3.1, "ε2": 18}, "interband_ε2": {"0.5 eV": 14, "0.75 eV": 46, "1 eV": 43, "1.25 eV": 33, "1.5 eV": 23, "2 eV": 17, "3 eV": 11, "5 eV": 8.1}, "plasmonic_quality_−ε1/ε2_at_633_nm": 0.17, "colour_CIELAB": {"L*": 78, "a*": -3, "b*": 7, "C*": 8}, "sunlight_absorbed_by_an_opaque_piece_percent": 42, "daylight_through_a_10_nm_film_percent": 28, "width_of_hyperbolic_range_eV": 0.17, "absorption_of_a_small_sphere_in_water_um2_per_um3": {"400 to 700 nm": 19, "700 to 1350 nm": 5.4}, "mean_interband_ε2_from_800_to_2500_nm": 35}, "ground_state": {"method": "r²SCAN", "program": "dft", "energy_above_hull_meV_per_atom": 0, "magnetic_order": "antiferromagnetic"}, "notes_on_the_results": {"notes": ["The free electrons' plasma energy is 4.08 eV (4.7 across c and 2.6 along c). The plasmon is given for light polarised across c, where the crystal conducts best. That polarisation's ε₁ first rises through zero at 2.01 eV, but with an ε₂ of 15 that is too damped to count as a plasmon. The lowest zero that is sharp, or has little loss, is the plasmon at 13.98 eV.", "Up to 8 eV, the mean ε₂ of the transitions between bands has local peaks of 49 at 0.9 eV, 12 at 3.9 eV and 8.6 at 6.2 eV. For light polarised across c, the ε₂ of the transitions between bands is already over 1 at 0.3 eV, the lowest energy that is looked at, so no onset is given. A clear window, in which it stays under 1 just above the plasmon, is looked for only where the plasmon lies under 5 eV.", "At 633 nm, by axis, ε is −0.56 + 15i across c and −8.1 + 23i along c. Depending on the polarisation, it reflects 50% across c and 63% along c, a contrast of 13 points.", "The absorption of a small sphere of it in water has no strong, clear peak between 0.5 and 5 eV, but rises to 64 μm² per μm³ by 5 eV. The sphere's plasmon needs ε₁ near −3.5 and a small ε₂.", "From 0.42 eV to 0.59 eV the crystal is hyperbolic: ε₁ is negative for one polarisation and positive for another, and in both larger in size than ε₂. The loss matters least at 0.48 eV, where ε is −67 + 32i across c and 41 + 19i along c. Its lower end is set by the positive ε₁, and just beyond it ε is 16 + 21i along c. Its upper end is set by the negative ε₁, and just beyond it ε is −26 + 27i across c."]}, "run_times": {"this_property": ["r²SCAN single point with independent-particle optics (6 atoms, 968 k-points, 484-point k-mesh for the optics, 90 bands, k·p interpolation between the k-points, spin-polarised): 2.1 min on 4 vCPUs (Intel Xeon)."]}}